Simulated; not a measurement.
{"title": "On HfF₄(100), one Hf atom takes 3 OiPr in exchange for the surface's halide", "sort": "ligand exchange", "process": "A model of a step in thermal atomic layer etching. Materials and reagents are varied systematically, so this pair needn't be a known or workable etch.", "surface": "HfF₄(100). The reacting atom is one of the top Hf atoms, chosen for its low coordination. It starts with 6 F as neighbours, of which 1 F is terminal.", "notation": "Each energy is that of its equation's right side less the left, so it's negative where energy is released. What isn't in square brackets is a gas. OiPr is isopropoxide.", "series": [{"series": "On fluorides and fluorinated surfaces, a metal atom takes 3 OiPr in exchange for the surface's halide", "what_changes": "the surface", "here": "HfF₄(100)"}, {"series": "On HfF₄(100), one Hf atom takes 3 of an anionic ligand in exchange for the surface's halide", "what_changes": "the ligand", "here": "OiPr"}, {"series": "On HfF₄(100), one Hf atom takes one OiPr after another", "what_changes": "their number", "here": 3}], "method": {"slab": "The slab was cut from the crystal, at r²SCAN+rVV10's lattice, as a stoichiometric and nonpolar one whose ending the learned potential PET-MAD chose. Both its sides were relaxed in r²SCAN+rVV10 before its lowest atoms were held. For this record DFT relaxed all but the 54 held atoms of the slab's 160 (Hf₃₂F₁₂₈), in a periodic cell of 12.51 by 12.51 Å at 104° (1.52 nm²) that is 32.5 Å high.", "dft": "Plane-wave PAW DFT in our DFT code, with a cutoff of 570 eV (around which the plane waves fade out), the Γ point alone, Gaussian smearing of 0.02 eV and a dipole correction. Each gas is one molecule in a box, at the same cutoff. Structures were converged on r²SCAN+rVV10's own forces, to 0.03 eV/Å unless a doubt says otherwise, by our optimiser, in which a learned potential only chooses the next point. Each energy is then a single point with a search for lower electronic states, magnetic ones included. The values in HSE06-D3(BJ), rev-vdW-DF2, RPBE and ωB97M-V are such single points on r²SCAN+rVV10's structures, and not those methods' own minima or saddles. RPBE has no dispersion term, so can put a state that dispersion binds, as it does a large adsorbed molecule, far too high.", "search": "Each changed surface was searched with the potential PET-MAD-S 1.6, learned from r²SCAN without spin, with D3(BJ) added, in 432 to 576 relaxations from random starts, short hot dynamics, ligands placed anew and hops of anions. Only forms in which every ligand is whole and bonded to the reacting atom, and no other metal atom has moved by over 1.6 Å, were counted. Those counts include a deeper search, from new starts and with more moves of anions, for the surface with 2 OiPr on its Hf atom and 2 F fewer, the surface with 3 OiPr on its Hf atom and 3 F fewer and the surface without its Hf atom and 4 F. The vacancy was also searched without the limit on moves, which gained 0.1 eV at most. Molecules' shapes and spins were searched with the learned potential OrbMol-v2. DFT relaxed the lowest one or few of each, and its own lowest is given. A lower form may exist.", "crystal": "The bulk crystal is HfF₄ in the space group C2/c, relaxed in r²SCAN+rVV10, with a 3×3×4 mesh of k-points."}, "known_errors": ["This sort missed our check against the temperatures at which chlorosilanes and TiCl₄ begin to etch fluoride powders, which tests only an order. Over 17 cases, the energy of an atom's whole removal from one flat face in r²SCAN+rVV10 put 28 of 38 like pairs (74%) in the measured order, where the mark was 75% and chance gives 50%. Those cases rest on seven slabs, and no other ligand or sort of surface was tested.", "A search with twice the effort and another seed led DFT to a form of one of the changed surfaces over 0.1 eV lower in 11 of 46 repeated cases (by up to 1.33 eV). Those repeats were made without any deeper search. On halides, slabs with 1.5 to 2.1 times the atoms changed 12 cases' energies by 0.076 eV on average (2.1% of their mean size), and by at most 0.22. VASP, on the same structures and where it found the same total moments, changed 26 cases' energies by 0.035 eV on average (1.3% of their mean size), and by at most 0.18. A finer k-mesh changed 24 cases' energies by 0.007 eV on average (0.2% of their mean size), and by at most 0.08.", "With two or more ligands on the atom, one search alone can miss a far lower form. ", "Molecules and crystals passed our check of the changes between like cases, against measured or tabulated enthalpies, which include the vibrations that these energies lack. r²SCAN+rVV10's mean errors, with their shares of the enthalpies' mean size, were 0.17 eV (5%) for 19 sublimations of halides, 0.10 eV (9%) for 13 gaseous dimers and adducts, 0.31 eV (33%) for 9 gas reactions that each exchange two to four F for Cl (half of it from InF₃ alone) and 0.33 eV (35%) for 4 reactions that form gaseous acetylacetonates. In the first two groups its values mostly lie above the enthalpies. On r²SCAN+rVV10's structures the four shares were 4, 8, 50 and 52% in HSE06-D3(BJ); 11, 10, 39 and 46% in rev-vdW-DF2; 43, 42, 41 and 53% in RPBE; 4, 5, 35 and 24% in ωB97M-V.", "Energies are electronic ones, extrapolated to no smearing, with no zero-point, thermal or entropy terms and no spin–orbit coupling. They hold for this slab and coverage, and the slab's size wasn't varied for this case.", "These are differences between minima. No barrier was calculated, nor any decomposition of the ligands, and each gas is the one written molecule, though some would condense or form larger ones."], "values": [{"quantity": "energy to take up the last ligand from its acid", "definition": "[the surface with 2 OiPr on its Hf atom and 2 F fewer] + iPrOH → [the surface with 3 OiPr on its Hf atom and 3 F fewer] + HF", "eV": {"r²SCAN+rVV10": 0.72, "HSE06-D3(BJ)": 0.73, "rev-vdW-DF2": 0.75, "RPBE": 1.64, "ωB97M-V": 0.62}, "agreement": "The 4 methods with dispersion agree on the sign, and span 0.13 eV, or 18% of r²SCAN+rVV10's value. RPBE, without dispersion, has the same sign as r²SCAN+rVV10."}, {"quantity": "energy for the atom to leave with its ligands", "definition": "[the surface with 3 OiPr on its Hf atom and 3 F fewer] → [the surface without its Hf atom and 4 F] + HfF(OiPr)₃", "eV": {"r²SCAN+rVV10": 4.21, "HSE06-D3(BJ)": 3.67, "rev-vdW-DF2": 3.1, "RPBE": -0.41, "ωB97M-V": 4.31}, "agreement": "The 4 methods with dispersion agree on the sign, and span 1.21 eV, or 29% of r²SCAN+rVV10's value. RPBE, without dispersion, has the opposite sign to r²SCAN+rVV10."}, {"quantity": "energy for the atom to leave as its plain halide", "definition": "[the starting surface] → [the surface without its Hf atom and 4 F] + HfF₄", "eV": {"r²SCAN+rVV10": 3.65, "HSE06-D3(BJ)": 3.23, "rev-vdW-DF2": 2.69, "RPBE": 0.81, "ωB97M-V": 3.69}, "agreement": "The 4 methods with dispersion agree on the sign, and span 1.00 eV, or 27% of r²SCAN+rVV10's value. RPBE, without dispersion, has the same sign as r²SCAN+rVV10."}, {"quantity": "energy of the whole removal from this site", "definition": "[the starting surface] + 3 iPrOH → [the surface without its Hf atom and 4 F] + HfF(OiPr)₃ + 3 HF", "eV": {"r²SCAN+rVV10": 4.87, "HSE06-D3(BJ)": 4.26, "rev-vdW-DF2": 3.83, "RPBE": 2.36, "ωB97M-V": 4.8}, "agreement": "The 4 methods with dispersion agree on the sign, and span 1.04 eV, or 21% of r²SCAN+rVV10's value. RPBE, without dispersion, has the same sign as r²SCAN+rVV10."}, {"quantity": "energy of the whole removal from the bulk crystal", "definition": "[one Hf atom's share of the bulk crystal] + 3 iPrOH → HfF(OiPr)₃ + 3 HF", "eV": {"r²SCAN+rVV10": 3.95, "HSE06-D3(BJ)": 3.42, "rev-vdW-DF2": 3.12, "RPBE": 2.04, "ωB97M-V": 3.89}, "agreement": "The 4 methods with dispersion agree on the sign, and span 0.83 eV, or 21% of r²SCAN+rVV10's value. RPBE, without dispersion, has the same sign as r²SCAN+rVV10."}], "notes": ["In the search for the surface with 2 OiPr on its Hf atom and 2 F fewer, the learned potential met a form 0.18 eV below its own lowest, in which a ligand was no longer bonded to the reacting atom, and which DFT didn't calculate. That form was passed over, so the state may be metastable.", "In the search for the surface with 3 OiPr on its Hf atom and 3 F fewer, the learned potential met a form 0.75 eV below its own lowest, in which a ligand was no longer bonded to the reacting atom, and which DFT didn't calculate. That form was passed over, so the state may be metastable."], "states": {"about": "All of these are r²SCAN+rVV10's, unless a key names another method. An atom's number is its place in the cell, and a bonded neighbour is any atom within about 1.3 times the sum of the covalent radii. A slab's gap and edges are those of the whole thin slab at its k-points, surface states and underside included, so they aren't the material's own. Where a molecule has no bound empty level, its LUMO is a state of its box. The dipole is the whole cell's, and is positive where its positive end is on top. Numbers differ from state to state. Positions are those of the reacting atom, its ligands and their bonded neighbours, or of the atoms around a vacancy, with the vacuum along +z.", "each": [{"state": "the starting surface", "formula": "Hf₃₂F₁₂₈", "bonded_neighbours_Å": {"Hf30": "F148 1.87, F128 2.01, F134 2.02, F117 2.02, F139 2.04, F109 2.11"}, "bonds_that_tie_it_to_the_surface_Å": {"Hf30": [2.01, 2.02, 2.02, 2.04, 2.11]}, "bader_charges_e": {"Hf30": 2.91}, "gap_eV": {"r²SCAN+rVV10": 6.05, "HSE06-D3(BJ)": 7.61}, "band_edges_from_the_vacuum_eV": {"r²SCAN+rVV10": {"highest_filled": -10.83, "lowest_empty": -4.78}, "HSE06-D3(BJ)": {"highest_filled": -11.99, "lowest_empty": -4.38}}, "dipole_e_Å": 0.0, "positions_Å": "Hf30 4.20 6.51 17.83; F109 5.38 6.00 16.17; F117 4.10 4.52 18.15; F128 5.95 7.34 18.35; F134 3.69 8.34 17.14; F139 2.76 6.08 16.46; F148 3.32 6.80 19.46"}, {"state": "the surface with 2 OiPr on its Hf atom and 2 F fewer", "formula": "Hf₃₂C₆H₁₄O₂F₁₂₆", "other_starts_relaxed_by_dft_lie_higher_by_eV": [0.02, 0.14, 0.15], "bonded_neighbours_Å": {"Hf30": "O159 1.87, O170 2.09, F133 2.04, F117 2.07, F138 2.09, F109 2.15, H174 2.31, C171 2.73"}, "bonds_that_tie_it_to_the_surface_Å": {"Hf30": [2.04, 2.07, 2.09, 2.15]}, "ligands'_bonds_to_metal_atoms_Å": ["OiPr: O159–Hf30 1.87", "OiPr: O170–Hf21 2.21, O170–Hf30 2.09"], "rise_from_its_starting_place_Å": 0.05, "bader_charges_e": {"Hf30": 2.79, "O159": -1.18, "O170": -1.22, "sum over the ligands": -1.11}, "gap_eV": {"r²SCAN+rVV10": 3.99, "HSE06-D3(BJ)": 5.16}, "dipole_e_Å": 0.85}, {"state": "the surface with 3 OiPr on its Hf atom and 3 F fewer", "formula": "Hf₃₂C₉H₂₁O₃F₁₂₅", "other_starts_relaxed_by_dft_lie_higher_by_eV": [0.01, 0.09, 0.15], "bonded_neighbours_Å": {"Hf30": "O158 1.89, O180 1.93, O169 2.40, F137 2.19, F109 2.20, F132 2.24, F140 2.24"}, "bonds_that_tie_it_to_the_surface_Å": {"Hf30": [2.19, 2.2, 2.24, 2.24]}, "ligands'_bonds_to_metal_atoms_Å": ["OiPr: O158–Hf30 1.89", "OiPr: O169–Hf24 2.03, O169–Hf30 2.40", "OiPr: O180–Hf30 1.93"], "rise_from_its_starting_place_Å": 0.19, "bader_charges_e": {"Hf30": 2.77, "O158": -1.19, "O169": -1.22, "O180": -1.19, "sum over the ligands": -1.74}, "gap_eV": {"r²SCAN+rVV10": 3.5, "HSE06-D3(BJ)": 4.7}, "band_edges_from_the_vacuum_eV": {"r²SCAN+rVV10": {"highest_filled": -7.0, "lowest_empty": -3.49}, "HSE06-D3(BJ)": {"highest_filled": -7.79, "lowest_empty": -3.09}}, "dipole_e_Å": 1.08, "positions_Å": "Hf24 2.97 2.65 17.86; Hf30 4.30 6.39 18.03; F109 5.43 6.10 16.17; F132 3.48 8.29 17.16; F137 2.86 5.95 16.44; F140 5.81 8.04 18.03; O158 3.82 7.18 19.67; C159 3.69 8.10 20.76; C160 4.85 9.08 20.77; C161 3.59 7.34 22.07; H162 2.76 8.65 20.59; H163 4.89 9.64 19.84; H164 5.79 8.55 20.92; H165 4.72 9.79 21.58; H166 4.48 6.73 22.22; H167 2.71 6.70 22.10; H168 3.52 8.05 22.89; O169 2.96 4.51 18.67; C170 2.12 4.85 19.85; C171 1.03 5.80 19.40; C172 1.55 3.63 20.55; H173 2.80 5.36 20.53; H174 0.36 5.31 18.70; H175 0.43 6.12 20.25; H176 1.45 6.70 18.94; H177 2.33 2.91 20.80; H178 1.11 3.97 21.49; H179 0.75 3.15 19.99; O180 5.76 5.32 18.70; C181 6.42 5.29 19.97; C182 7.88 4.95 19.78; C183 5.72 4.29 20.88; H184 6.34 6.29 20.41; H185 8.01 3.91 19.50; H186 8.32 5.59 19.01; H187 8.44 5.13 20.70; H188 4.69 4.57 21.05; H189 6.23 4.24 21.85; H190 5.75 3.29 20.44"}, {"state": "iPrOH", "formula": "C₃H₈O", "bonded_neighbours_Å": {"H1": "O2 0.96"}, "bader_charges_e": {"H1": 0.55, "O2": -1.11}}, {"state": "HF", "formula": "HF", "bonded_neighbours_Å": {"H1": "F2 0.92"}, "bader_charges_e": {"H1": 0.72, "F2": -0.72}}, {"state": "the surface without its Hf atom and 4 F", "formula": "Hf₃₁F₁₂₄", "other_starts_relaxed_by_dft_lie_higher_by_eV": [0.05, 0.13, 0.31], "bonded_neighbours_Å": {"F136": "Hf30 1.91", "F115": "Hf24 1.88", "Hf21": "F126 1.88, F138 1.89, F108 2.01, F109 2.11, F125 2.13, F112 2.14", "Hf24": "F115 1.88, F140 1.89, F141 2.03, F116 2.07, F121 2.11, F130 2.13", "Hf29": "F143 1.86, F129 2.03, F123 2.05, F128 2.06, F127 2.06, F137 2.08", "Hf22": "F52 2.02, F50 2.03, F112 2.04, F53 2.04, F45 2.08, F118 2.08, F111 2.09", "F126": "Hf21 1.88", "Hf25": "F139 1.88, F131 1.91, F122 2.13, F141 2.14, F117 2.15, F114 2.16, F108 2.20"}, "gap_eV": {"r²SCAN+rVV10": 5.8, "HSE06-D3(BJ)": 7.39}, "dipole_e_Å": -0.1, "positions_Å": "Hf21 -1.84 -3.47 17.81; Hf22 -2.16 -6.42 15.01; Hf24 2.93 2.53 17.92; Hf25 -0.41 0.39 17.89; Hf29 2.57 10.26 16.90; F115 2.97 4.06 19.01; F126 -1.27 -4.56 19.22; F136 2.88 6.15 16.21"}, {"state": "HfF(OiPr)₃", "formula": "HfC₉H₂₁O₃F", "bonded_neighbours_Å": {"Hf1": "O25 1.91, O14 1.91, O3 1.91, F2 1.92"}, "bader_charges_e": {"Hf1": 2.67, "F2": -0.73, "O3": -1.26, "O14": -1.26, "O25": -1.26}, "homo_lumo_gap_eV": {"r²SCAN+rVV10": 6.18, "HSE06-D3(BJ)": 6.72}, "positions_Å": "Hf1 10.68 9.05 8.04; F2 10.88 8.08 6.39; O3 11.00 7.87 9.50; C4 11.16 7.27 10.77; C5 9.80 6.94 11.35; C6 11.97 8.18 11.67; H7 11.72 6.34 10.61; H8 9.23 7.86 11.52; H9 9.24 6.30 10.67; H10 9.91 6.42 12.31; H11 12.94 8.42 11.21; H12 12.16 7.72 12.64; H13 11.43 9.12 11.83; O14 8.91 9.76 8.14; C15 7.73 10.43 8.49; C16 7.26 9.96 9.85; C17 7.97 11.93 8.45; H18 6.97 10.17 7.74; H19 6.31 10.43 10.12; H20 8.00 10.21 10.61; H21 7.12 8.88 9.86; H22 8.72 12.20 9.20; H23 7.05 12.48 8.68; H24 8.33 12.24 7.47; O25 11.95 10.49 8.07; C26 12.67 11.67 8.33; C27 12.62 11.98 9.82; C28 12.10 12.80 7.49; H29 13.71 11.49 8.03; H30 11.59 12.16 10.13; H31 13.01 11.14 10.40; H32 13.21 12.87 10.05; H33 11.06 12.99 7.77; H34 12.68 13.72 7.63; H35 12.13 12.54 6.43"}, {"state": "HfF₄", "formula": "HfF₄", "bonded_neighbours_Å": {"Hf1": "F5 1.89, F2 1.89, F4 1.89, F3 1.89"}, "bader_charges_e": {"Hf1": 2.78, "F5": -0.69}}]}, "run_times": ["r²SCAN+rVV10 relaxation in our DFT code, with the learned potential PET-MAD choosing the steps, 17 runs (155 to 190 atoms): 59 to 696 s each on 16 vCPUs (AMD EPYC, Intel Xeon).", "r²SCAN+rVV10 single point in our DFT code, with a search for lower electronic states, 17 runs (155 to 190 atoms): 144 to 461 s each on 16 vCPUs (AMD EPYC, Intel Xeon).", "search for low forms with the learned potential PET-MAD and D3(BJ), 7 runs (155 to 190 atoms): 2,219 to 6,131 s each on 16 vCPUs (AMD EPYC, Intel Xeon).", "search for low forms with the learned potential PET-MAD and D3(BJ), 3 runs (155 to 160 atoms): 2,916 to 3,122 s each on 32 vCPUs (AMD EPYC).", "rev-vdW-DF2 single point in our DFT code, with a search for lower electronic states, 5 runs (155 to 190 atoms): 68 to 354 s each on 16 vCPUs (AMD EPYC, Intel Xeon).", "RPBE single point in our DFT code, with a search for lower electronic states, 5 runs (155 to 190 atoms): 55 to 108 s each on 16 vCPUs (AMD EPYC).", "HSE06-D3(BJ) single point in our DFT code, with a search for lower electronic states, 2 runs (155 to 160 atoms): 26 to 29 s each on one H200.", "ωB97M-V single point in our DFT code, with a search for lower electronic states, 2 runs (155 to 160 atoms): 72 to 75 s each on one H200.", "HSE06-D3(BJ) single point in our DFT code, with a search for lower electronic states, 3 runs (155 to 190 atoms): 26 to 35 s each on one H100.", "ωB97M-V single point in our DFT code, with a search for lower electronic states, 3 runs (155 to 190 atoms): 77 to 93 s each on one H100.", "search for a molecule's low forms with the learned potential OrbMol-v2, 4 runs (2 to 35 atoms): 16 to 216 s each on 8 vCPUs (AMD EPYC, Intel Xeon).", "r²SCAN+rVV10 relaxation of a molecule in our DFT code, with the learned potential OrbMol-v2 choosing the steps, 4 runs (2 to 35 atoms): 12 to 123 s each on 16 vCPUs (AMD EPYC, Intel Xeon).", "r²SCAN+rVV10 single point of a molecule in our DFT code, with a search for lower electronic states, 3 runs (2 to 12 atoms): 32 to 57 s each on 8 vCPUs (AMD EPYC).", "rev-vdW-DF2 single point of a molecule in our DFT code, with a search for lower electronic states, 3 runs (2 to 12 atoms): 18 to 24 s each on 8 vCPUs (AMD EPYC).", "RPBE single point of a molecule in our DFT code, with a search for lower electronic states, 3 runs (2 to 12 atoms): 9 to 14 s each on 8 vCPUs (AMD EPYC).", "HSE06-D3(BJ) single point of a molecule in our DFT code, with a search for lower electronic states, 2 runs (2 to 12 atoms): 19 to 32 s each on 8 vCPUs (AMD EPYC).", "a run of our DFT code that needed more memory (12 atoms): 41 s on 8 vCPUs (AMD EPYC).", "ωB97M-V single point of a molecule in our DFT code, with a search for lower electronic states (12 atoms): 16 s on one H200.", "ωB97M-V single point of a molecule in our DFT code, with a search for lower electronic states (2 atoms): 66 s on 8 vCPUs (AMD EPYC).", "r²SCAN+rVV10 single point of a molecule in our DFT code, with a search for lower electronic states (35 atoms): 128 s on 16 vCPUs (Intel Xeon 6975P-C).", "rev-vdW-DF2 single point of a molecule in our DFT code, with a search for lower electronic states (35 atoms): 157 s on 16 vCPUs (Intel Xeon).", "RPBE single point of a molecule in our DFT code, with a search for lower electronic states (35 atoms): 40 s on 16 vCPUs (AMD EPYC 9755).", "HSE06-D3(BJ) single point of a molecule in our DFT code, with a search for lower electronic states (35 atoms): 17 s on one H100.", "ωB97M-V single point of a molecule in our DFT code, with a search for lower electronic states, 2 runs (5 to 35 atoms): 17 to 37 s each on one H100.", "HSE06-D3(BJ) single point of a molecule in our DFT code, with a search for lower electronic states (5 atoms): 11 s on one H200.", "r²SCAN+rVV10 single point of the bulk crystal in our DFT code, with a search for lower electronic states (30 atoms): 32 s on 16 vCPUs (AMD EPYC).", "rev-vdW-DF2 single point of the bulk crystal in our DFT code, with a search for lower electronic states (30 atoms): 13 s on 16 vCPUs (AMD EPYC).", "RPBE single point of the bulk crystal in our DFT code, with a search for lower electronic states (30 atoms): 12 s on 16 vCPUs (AMD EPYC).", "HSE06-D3(BJ) single point of the bulk crystal in our DFT code, with a search for lower electronic states (30 atoms): 26 s on one H200.", "ωB97M-V single point of the bulk crystal in our DFT code, with a search for lower electronic states (30 atoms): 43 s on one H200."]}